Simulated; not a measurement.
{"formula": "Ga2O3", "space_group": "Pna2_1", "property": "band gap", "method": {"name": "HSE06, without phonons or spin–orbit coupling, but for the values that name the coupling", "program": "dft"}, "caution": "The crystal's structure or ground state is in some doubt; see the notes after the results.", "structure": {"cell": {"a": 5.043, "b": 8.671, "c": 9.285}, "sites": [["Ga", "4a", 0.1788, 0.0319, 0], ["Ga", "4a", 0.1785, 0.3483, 0.2023], ["Ga", "4a", 0.1875, 0.6617, 0.013], ["Ga", "4a", 0.1922, 0.3493, 0.7907], ["O", "4a", 0.021, 0.1675, 0.1422], ["O", "4a", 0.0221, 0.4881, 0.637], ["O", "4a", 0.0272, 0.8247, 0.1306], ["O", "4a", 0.1509, 0.0019, 0.4075], ["O", "4a", 0.1508, 0.6708, 0.375], ["O", "4a", 0.1536, 0.3409, 0.4018]], "relaxed_in": "r²SCAN", "starting_structure": "a calculated one from the Materials Cloud three-dimensional crystals database, as copied in the data set Massive Atomic Diversity"}, "values": {"band_gap_eV": 4.28, "gap_type": "direct", "valence_top_at": "Γ", "conduction_bottom_at": "Γ", "least_direct_gap_eV": 4.28, "band_gap_with_spin_orbit_eV": 4.28}, "measured": ["Measured: band gap 4.9 eV (κ).", "Measured: smallest direct gap 4.9 eV (ε (κ)).", "Measured: smallest direct gap 5.0 eV (ε (κ))."], "ground_state": {"method": "r²SCAN", "program": "dft", "energy_above_hull_meV_per_atom": 16, "band_gap_eV": 3.16, "magnetic_order": "none"}, "notes_on_the_results": {"notes": ["Spin–orbit coupling doesn't change the gap in r²SCAN on this structure, and so is taken not to change HSE06's.", "The remaining notes are on the crystal's structure and ground state.", "The crystal lies 16 meV per atom above another structure of this formula, a measured one (COD 2004987) in space group C2/m."], "on_the_method": {"known_error": "In our tests on crystals other than halides to which it gave 4 to 6 eV, HSE06 missed 14 measured band gaps by 0.4 eV on average, nearly always too narrow, and 28 edges of absorption by as much, either way."}}, "run_times": {"this_property": ["HSE06 single point with band energies (40 atoms, 16 k-points, bands at 1 k-point): 68 s on 16 vCPUs (AMD EPYC).", "r²SCAN+SOC single point with band energies (40 atoms, 24 k-points, with a search for the band edges over many further k-points): 2.6 min on 16 vCPUs (AMD EPYC).", "Together these used 60 vCPU-minutes.", "Of these, the runs added for a study of the band edges with spin–orbit coupling (methods run: r²SCAN+SOC) used 42 vCPU-minutes.", "A calculation may also rest on runs that weren't added for it."]}}